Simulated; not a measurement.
{"formula": "Sr2(CN2)Cl2", "space_group": "C2/m", "property": "point defect", "of": {"defect": "S on N's site"}, "method": {"name": "r²SCAN supercell at one k-point, searched from several starting structures in PBEsol, corrected for its size, and set against HSE06's band edges", "program": "VASP 6.6.1, with our DFT code for the band edges and the permittivity, and pydefect 0.10.1 for the correction"}, "notes": ["Charges from +1 to −3 were calculated, in a supercell of 56 atoms whose images lie 11.2 Å apart. There, at one mean-value k-point, away from Γ, VASP relaxed 19 defect structures with PBEsol, and then, with r²SCAN, the best at each charge that the defect held. A relaxation stops, often at its first step in the second functional, once it is predicted to gain under 4 meV more in the first or 8 meV in the second, and that gain is counted. One that runs out of steps may have up to 50 meV left. The size correction (after Kumagai and Oba) uses a static permittivity of 6.3 to 7.9 by axis.", "Only the nearest neighbours are listed, so longer bonds may be left out.", "The remaining notes are on the crystal's structure and ground state.", "The gap in r²SCAN is typically 20 to 30% too narrow, by our tests."], "caution": "Some of these results are doubtful; see the notes after them.", "values": {"stable_charges": null, "transition_levels": null, "formation_energy_with_fermi_level_at_valence_band_top_eV": null, "formation_energy_with_fermi_level_in_mid_gap_eV": null}, "structure": {"cell": {"a": 9.655, "b": 4.267, "c": 7.275, "beta": 97.98}, "sites": [["Sr", "4i", 0.3179, 0, 0.2284], ["C", "2a", 0, 0, 0], ["N", "4i", 0.1151, 0, 0.946], ["Cl", "4i", 0.37, 0, 0.6488]], "relaxed_in": "r²SCAN", "starting_structure": "a measured one from the Crystallography Open Database"}, "ground_state": {"method": "r²SCAN", "program": "our DFT code", "energy_above_hull_meV_per_atom": 0, "magnetic_order": "none"}, "notes_on_the_results": {"notes": ["The band edges are HSE06's, by our DFT code, 5.5 eV apart. Aligned by the mean electrostatic potential, HSE06's valence-band top lies 0.54 eV below r²SCAN's, and its conduction-band bottom 0.16 eV above r²SCAN's, whose gap is 4.76 eV with the supercell's settings. Unless it is said below, a deep level stays put while those edges move, so its depth changes by that edge's shift.", "The defect's levels aren't settled, since at a charge of −3 a run didn't finish or didn't settle, and at a charge of −1 the whole cell rearranged. Started from the same rearrangement, the perfect supercell gains nothing that matters in PBEsol, so the rearrangement is the defect's own, and reaches too far for this cell.", "The study goes on without counting those runs of the defect, so none of the numbers below is settled. As the Fermi level rises through the gap, the defect's charge goes from +1 to −1, then −2. (+1/−1) lies 3.20 eV above the valence-band top and 2.26 eV below the conduction-band bottom. It takes more than one electron at once (negative U), and there the charge 0 lies 0.22 eV higher. (−1/−2) lies 5.40 eV above the valence-band top and 0.06 eV below the conduction-band bottom. A missing state could only deepen the donor level.", "At a charge of +1, it has 1 C at 1.60 Å, where N had 1 C at 1.23 Å. At a charge of −1, it has 4 Sr at 2.72 to 2.94 Å, 1 C at 2.72 Å and 1 N at 3.10 Å, where N had 1 C at 1.23 Å, 1 N at 2.46 Å and 3 Sr at 2.62 Å, and lies 0.7 Å off the site, and one C atom has moved 1.6 Å away from the defect's site. At a charge of −2, with one unpaired electron and 60% of the atoms' spin on one C and one N, it has 4 Sr at 2.73 to 2.94 Å, 1 C at 2.89 Å and 1 N at 3.11 Å, where N had 1 C at 1.23 Å, 1 N at 2.46 Å and 3 Sr at 2.62 Å, and lies 0.8 Å off the site, and one C atom has moved 1.7 Å away from the defect's site.", "Formation energy, not settled: 3.54 eV with the Fermi level in mid-gap (0.81 eV at the valence-band top and 1.68 eV at the conduction-band bottom), under the conditions of growth that favour the defect most, with chemical potentials, counted from the elements at 0 K, of −2.79 eV for S and −1.03 eV for N, in equilibrium with elemental C, N₂ gas at 1000 K and 1 bar, solid SrCl₂ from the Materials Project and solid SrS from the Materials Project.", "At a charge of −1 the defect can capture a hole from the valence-band top, which frees 2.98 eV. Its luminescence isn't settled, since its levels aren't, so these numbers are only for information. The atoms then rearrange, by 13.5 amu^½ Å in mass-weighted distance, and give 2.06 eV to phonons, so the emission peaks at 0.93 eV. Of that relaxation, 0.35 eV is the correction for the cell's size, mostly for the ions' polarisation beyond it. The motion and its forces are only those within the cell. An atom moves by 1.5 Å or more, so that distance is too long if a like site lies nearer. By the forces that set off that motion, the phonons' mean energy is 20 meV, and so the Huang–Rhys factor is 104. That makes the band 0.47 eV wide at half its height in the cold, and 0.79 eV at 300 K. The two states' parabolas cross 0.10 eV up, which is the classical barrier to capture without light. Any error in HSE06's gap passes into these energies. This capture is at the level (0/−1), 2.98 eV above the valence-band top and 2.48 eV below the conduction-band bottom. That isn't among the levels above, since the state at a charge of 0 misses being stable by 0.22 eV where it comes nearest. In that state, with one unpaired electron and 87% of the atoms' spin on one C, one N and one S, it has 1 C at 1.71 Å, where N had 1 C at 1.23 Å.", "At a charge of −1 and −3 at least one starting structure didn't settle, or rearranged the whole cell, and is left out. That near the conduction-band bottom, and at so high a charge, (−1/−2) may not lie in the gap at all, given the error of the correction for the cell's size.", "These further numbers aren't settled. Another state at a charge of −1 isn't counted, since the whole cell rearranged. If it is counted, then by r²SCAN's own states, at +1, 0, −1, −2 and −3, (+1/−1) lies 2.62 eV below the conduction-band bottom."], "on_the_method": {"known_error": "Twenty donors' levels were 0.15 eV from measured ones on average, but the seven deeper than 0.1 eV were 0.4 off and the worst 1.4; formation energies were 0.5 eV off for Schottky and Frenkel pairs, nearly all in halides, and a like calculation of neutral oxygen vacancies was 0.8 eV off."}}, "run_times": {"this_property": ["Our DFT code, r²SCAN single point (7 atoms, 72 k-points): 5 s on 4 vCPUs (AMD EPYC).", "Our DFT code, HSE06 single point with band energies (7 atoms, 36 k-points, bands at 3 k-points): 30 s on 16 vCPUs (Intel Xeon).", "Our DFT code, r²SCAN single point with band energies (7 atoms, 162 k-points, bands at 4 k-points): 5 s on 4 vCPUs (AMD EPYC).", "Our DFT code, r²SCAN DFPT Γ-point phonons, permittivity and Born charges with their ground state (7 atoms, 72 k-points, further k-points of its own for the field's response): 8 s on 16 vCPUs (AMD EPYC).", "pydefect, finite-size charge corrections, 23 runs: 2 to 4 s each on 4 vCPUs, summing to 52 s.", "Its runs, timed or not, include those on the perfect crystal, and any on an element, but not those behind its hull of competing phases."]}}